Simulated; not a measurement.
{"formula": "Na6Pb3P4S16", "space_group": "R3m", "property": "infrared spectrum", "method": {"name": "r²SCAN, from the harmonic vibrations at Γ and the Born charges", "program": "dft", "known_error": "In our tests of r²SCAN on 200 measured infrared and Raman lines of 41 crystals, half of the frequencies were within 1.6% and nine in ten within 7%, soft ones worst, but no intensity was compared with a measurement."}, "notes": ["By symmetry, the optical modes are 17A1 + 28E, seen in both Raman and infrared spectra; and 11A2, seen in neither.", "Only a few kinds of bond are examined in naming a mode's motion, so it may also stretch others.", "The lines are at their harmonic, transverse frequencies. Stability away from Γ wasn't calculated. Intensities are areas, averaged over directions and for a mole of the formula as it's written. A relative one has the largest as 100, and is null where symmetry forbids the line. Brackets give the direction of the field that is absorbed. Only the main shares of the kinetic energy are given.", "r²SCAN can greatly overstate the polar distortion of a salt of Pb or Bi, and the frequencies and the static permittivity may then be well off.", "The values leave out spin–orbit coupling.", "The remaining notes are on the crystal's structure and ground state.", "The gap in r²SCAN is typically 20 to 30% too narrow, by our tests.", "With spin–orbit coupling a gap in r²SCAN is usually too narrow, so it needn't be nearer the real one than the gap without."], "values": {"infrared_active_lines": 45, "strongest_line_cm-1": 522, "its_intensity_km_per_mol": 3109, "total_intensity_km_per_mol": 10352, "highest_polar_longitudinal_frequency_cm-1": 568, "lines": [{"frequency_cm-1": 30, "symmetry": "A2", "relative_intensity": null, "raman_active": false, "kinetic_energy": "Pb 87%"}, {"frequency_cm-1": 44, "symmetry": "E (⊥ c)", "relative_intensity": 1, "raman_active": true, "kinetic_energy": "Pb 71%, S 17%"}, {"frequency_cm-1": 48, "symmetry": "E (⊥ c)", "relative_intensity": 1, "raman_active": true, "kinetic_energy": "Pb 79%"}, {"frequency_cm-1": 50, "symmetry": "E (⊥ c)", "relative_intensity": 0, "raman_active": true, "kinetic_energy": "Na 41%, Pb 30%, S 23%"}, {"frequency_cm-1": 57, "symmetry": "A1 (∥ c)", "relative_intensity": 0, "raman_active": true, "kinetic_energy": "Pb 56%, S 31%"}, {"frequency_cm-1": 59, "symmetry": "A2", "relative_intensity": null, "raman_active": false, "kinetic_energy": "Na 51%, S 37%"}, {"frequency_cm-1": 67, "symmetry": "A1 (∥ c)", "relative_intensity": 0, "raman_active": true, "kinetic_energy": "S 39%, Pb 36%"}, {"frequency_cm-1": 69, "symmetry": "E (⊥ c)", "relative_intensity": 1, "raman_active": true, "kinetic_energy": "S 40%, Na 38%"}, {"frequency_cm-1": 69, "symmetry": "E (⊥ c)", "relative_intensity": 11, "raman_active": true, "kinetic_energy": "S 46%, Na 37%"}, {"frequency_cm-1": 83, "symmetry": "A2", "relative_intensity": null, "raman_active": false, "kinetic_energy": "S 54%, Na 46%"}, {"frequency_cm-1": 88, "symmetry": "A1 (∥ c)", "relative_intensity": 6, "raman_active": true, "kinetic_energy": "S 55%, Na 41%"}, {"frequency_cm-1": 89, "symmetry": "E (⊥ c)", "relative_intensity": 3, "raman_active": true, "kinetic_energy": "S 73%, Na 19%"}, {"frequency_cm-1": 91, "symmetry": "A2", "relative_intensity": null, "raman_active": false, "kinetic_energy": "S 84%", "motion": "turns PS₄ groups"}, {"frequency_cm-1": 95, "symmetry": "E (⊥ c)", "relative_intensity": 4, "raman_active": true, "kinetic_energy": "Na 58%, S 37%"}, {"frequency_cm-1": 103, "symmetry": "A2", "relative_intensity": null, "raman_active": false, "kinetic_energy": "S 53%, Na 39%"}, {"frequency_cm-1": 104, "symmetry": "E (⊥ c)", "relative_intensity": 19, "raman_active": true, "kinetic_energy": "S 45%, Pb 30%, Na 18%"}, {"frequency_cm-1": 104, "symmetry": "A1 (∥ c)", "relative_intensity": 8, "raman_active": true, "kinetic_energy": "S 55%, Pb 21%, P 15%", "motion": "shifts PS₄ groups"}, {"frequency_cm-1": 109, "symmetry": "A1 (∥ c)", "relative_intensity": 0, "raman_active": true, "kinetic_energy": "S 55%, Pb 22%"}, {"frequency_cm-1": 116, "symmetry": "E (⊥ c)", "relative_intensity": 6, "raman_active": true, "kinetic_energy": "S 64%, Na 21%", "motion": "shifts PS₄ groups"}, {"frequency_cm-1": 123, "symmetry": "A2", "relative_intensity": null, "raman_active": false, "kinetic_energy": "Na 70%, S 28%"}, {"frequency_cm-1": 124, "symmetry": "A1 (∥ c)", "relative_intensity": 2, "raman_active": true, "kinetic_energy": "Na 60%, S 34%"}, {"frequency_cm-1": 127, "symmetry": "E (⊥ c)", "relative_intensity": 0, "raman_active": true, "kinetic_energy": "Na 71%, S 27%"}, {"frequency_cm-1": 131, "symmetry": "A1 (∥ c)", "relative_intensity": 0, "raman_active": true, "kinetic_energy": "Na 76%"}, {"frequency_cm-1": 139, "symmetry": "E (⊥ c)", "relative_intensity": 11, "raman_active": true, "kinetic_energy": "S 47%, Na 44%"}, {"frequency_cm-1": 139, "symmetry": "E (⊥ c)", "relative_intensity": 0, "raman_active": true, "kinetic_energy": "Na 49%, S 42%"}, {"frequency_cm-1": 154, "symmetry": "A2", "relative_intensity": null, "raman_active": false, "kinetic_energy": "S 72%", "motion": "stretches Pb–S"}, {"frequency_cm-1": 160, "symmetry": "E (⊥ c)", "relative_intensity": 0, "raman_active": true, "kinetic_energy": "S 88%", "motion": "turns PS₄ groups"}, {"frequency_cm-1": 166, "symmetry": "E (⊥ c)", "relative_intensity": 0, "raman_active": true, "kinetic_energy": "S 91%", "motion": "turns PS₄ groups"}, {"frequency_cm-1": 169, "symmetry": "A2", "relative_intensity": null, "raman_active": false, "kinetic_energy": "S 57%, Na 39%"}, {"frequency_cm-1": 177, "symmetry": "E (⊥ c)", "relative_intensity": 10, "raman_active": true, "kinetic_energy": "Na 64%, S 33%"}, {"frequency_cm-1": 181, "symmetry": "E (⊥ c)", "relative_intensity": 3, "raman_active": true, "kinetic_energy": "Na 75%, S 21%"}, {"frequency_cm-1": 190, "symmetry": "A1 (∥ c)", "relative_intensity": 9, "raman_active": true, "kinetic_energy": "Na 67%, S 25%"}, {"frequency_cm-1": 209, "symmetry": "E (⊥ c)", "relative_intensity": 3, "raman_active": true, "kinetic_energy": "S 93%", "motion": "bends PS₄ groups"}, {"frequency_cm-1": 211, "symmetry": "A1 (∥ c)", "relative_intensity": 0, "raman_active": true, "kinetic_energy": "S 95%", "motion": "bends PS₄ groups"}, {"frequency_cm-1": 224, "symmetry": "E (⊥ c)", "relative_intensity": 0, "raman_active": true, "kinetic_energy": "S 92%", "motion": "bends PS₄ groups"}, {"frequency_cm-1": 231, "symmetry": "E (⊥ c)", "relative_intensity": 0, "raman_active": true, "kinetic_energy": "S 83%, Na 16%", "motion": "bends PS₄ groups"}, {"frequency_cm-1": 236, "symmetry": "A2", "relative_intensity": null, "raman_active": false, "kinetic_energy": "S 78%, Na 22%", "motion": "bends PS₄ groups"}, {"frequency_cm-1": 270, "symmetry": "E (⊥ c)", "relative_intensity": 0, "raman_active": true, "kinetic_energy": "S 87%", "motion": "bends PS₄ groups"}, {"frequency_cm-1": 272, "symmetry": "E (⊥ c)", "relative_intensity": 18, "raman_active": true, "kinetic_energy": "S 87%", "motion": "bends PS₄ groups"}, {"frequency_cm-1": 273, "symmetry": "A2", "relative_intensity": null, "raman_active": false, "kinetic_energy": "S 92%", "motion": "bends PS₄ groups"}, {"frequency_cm-1": 276, "symmetry": "A1 (∥ c)", "relative_intensity": 1, "raman_active": true, "kinetic_energy": "S 89%", "motion": "bends PS₄ groups"}, {"frequency_cm-1": 277, "symmetry": "E (⊥ c)", "relative_intensity": 5, "raman_active": true, "kinetic_energy": "S 90%", "motion": "bends PS₄ groups"}, {"frequency_cm-1": 281, "symmetry": "A1 (∥ c)", "relative_intensity": 8, "raman_active": true, "kinetic_energy": "S 83%", "motion": "bends PS₄ groups"}, {"frequency_cm-1": 284, "symmetry": "A1 (∥ c)", "relative_intensity": 0, "raman_active": true, "kinetic_energy": "S 84%", "motion": "bends PS₄ groups"}, {"frequency_cm-1": 287, "symmetry": "E (⊥ c)", "relative_intensity": 5, "raman_active": true, "kinetic_energy": "S 84%", "motion": "bends PS₄ groups"}, {"frequency_cm-1": 407, "symmetry": "A1 (∥ c)", "relative_intensity": 0, "raman_active": true, "kinetic_energy": "S 100%", "motion": "stretches P–S symmetrically"}, {"frequency_cm-1": 411, "symmetry": "E (⊥ c)", "relative_intensity": 0, "raman_active": true, "kinetic_energy": "S 100%", "motion": "stretches P–S symmetrically"}, {"frequency_cm-1": 412, "symmetry": "A1 (∥ c)", "relative_intensity": 0, "raman_active": true, "kinetic_energy": "S 100%", "motion": "stretches P–S symmetrically"}, {"frequency_cm-1": 522, "symmetry": "E (⊥ c)", "relative_intensity": 100, "raman_active": true, "kinetic_energy": "P 64%, S 36%", "motion": "stretches P–S antisymmetrically"}, {"frequency_cm-1": 524, "symmetry": "E (⊥ c)", "relative_intensity": 6, "raman_active": true, "kinetic_energy": "P 62%, S 37%", "motion": "stretches P–S antisymmetrically"}, {"frequency_cm-1": 528, "symmetry": "A1 (∥ c)", "relative_intensity": 29, "raman_active": true, "kinetic_energy": "P 63%, S 37%", "motion": "stretches P–S antisymmetrically"}, {"frequency_cm-1": 535, "symmetry": "A1 (∥ c)", "relative_intensity": 17, "raman_active": true, "kinetic_energy": "P 63%, S 36%", "motion": "stretches P–S antisymmetrically"}, {"frequency_cm-1": 538, "symmetry": "E (⊥ c)", "relative_intensity": 2, "raman_active": true, "kinetic_energy": "P 64%, S 35%", "motion": "stretches P–S antisymmetrically"}, {"frequency_cm-1": 541, "symmetry": "A2", "relative_intensity": null, "raman_active": false, "kinetic_energy": "P 63%, S 37%", "motion": "stretches P–S antisymmetrically"}, {"frequency_cm-1": 551, "symmetry": "A1 (∥ c)", "relative_intensity": 15, "raman_active": true, "kinetic_energy": "P 64%, S 35%", "motion": "stretches P–S antisymmetrically"}, {"frequency_cm-1": 558, "symmetry": "E (⊥ c)", "relative_intensity": 25, "raman_active": true, "kinetic_energy": "P 64%, S 36%", "motion": "stretches P–S antisymmetrically"}]}, "structure": {"cell": {"a": 19.495, "c": 6.202}, "sites": [["Na", "18c", 0.0207, 0.2365, 0], ["Pb", "9b", 0.2448, 0.7552, 0.1314], ["P", "3a", 0, 0, 0.7834], ["P", "9b", 0.1581, 0.8419, 0.4397], ["S", "3a", 0, 0, 0.4536], ["S", "9b", 0.0991, 0.9009, 0.3648], ["S", "9b", 0.169, 0.831, 0.7642], ["S", "9b", 0.2755, 0.7245, 0.5563], ["S", "18c", 0.0973, 0.3661, 0.3007]], "relaxed_in": "r²SCAN", "starting_structure": "a measured one from the Crystallography Open Database"}, "ground_state": {"method": "r²SCAN", "program": "dft", "energy_above_hull_meV_per_atom": 0, "magnetic_order": "none"}, "notes_on_the_results": {"notes": ["The Born charges, as means over directions and each element's atoms, are 1.22 for Na, 3.45 for Pb, 2.74 for P and −1.79 for S. A line's dipole needn't follow from the mean Born charges, since their principal values run from 2.70 to 4.59 for Pb, from 1.22 to 3.75 for P and from −3.04 to −0.90 for S."]}, "run_times": {"this_property": ["r²SCAN DFPT Γ-point phonons, permittivity and Born charges with their ground state (29 atoms, 28 k-points, further k-points of its own for the field's response): 16 min on 4 vCPUs (Intel Xeon Platinum 8488C)."]}}